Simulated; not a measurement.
{"formula": "AgCl", "space_group": "Fm-3m", "property": "orbital make-up of the electronic states", "method": {"name": "r²SCAN, with Löwdin's projections of the states", "program": "our DFT code", "known_error": "In our tests on 61 crystals, our DFT code and VASP agreed within 0.05 eV on a centre and 1 point on a share nine times in ten, but another choice of orbitals often changes a share by 10 to 60% of itself, and typically moves a centre by 0.1 eV, or by 0.3 for an early metal's d and 0.7 for a metal's p."}, "notes": ["Our DFT code projects the states on free atoms' orbitals, made orthogonal by Löwdin's method, and our own script averages over energy, so counts and shares are approximate.", "A shell's centre is the mean energy of the middle 80% of its filled states, over all its element's atoms, and its marks are the means around their 10% and 90% points. Its count includes its share of the bonds, so a formally empty shell has one too.", "Energies are from the valence-band top, and states are counted down to −12 eV, or −17 for Cl 3p. A shell may have gaps between its marks, so its centre is a mean and needn't be a level. Weight in a distant band can pull a mark far out, and the centre too.", "The shares of the highest filled and the lowest empty state are means over any states that are degenerate with them. Those within 0.3 eV can differ, since a flatter band nearby can outweigh that state.", "The remaining notes are on the crystal's structure and ground state.", "r²SCAN puts Cu's and Ag's filled d levels too high, so such a compound's gap is typically 1 to 2 eV too narrow, and can close."], "caution": "Some of these results are doubtful; see the notes after them.", "structure": {"cell": {"a": 5.546}, "sites": [["Ag", "4a", 0, 0, 0], ["Cl", "4b", 0.5, 0.5, 0.5]], "relaxed_in": "r²SCAN", "starting_structure": "a measured one from the Crystallography Open Database"}, "values": {"filled_shells": {"Ag 4d": {"electrons_per_atom": 9.9, "centre_eV": -2.14, "lower_mark_eV": -3.9, "upper_mark_eV": -1.0}, "Cl 3p": {"electrons_per_atom": 5.6, "centre_eV": -3.36, "lower_mark_eV": -4.7, "upper_mark_eV": -0.7}}, "shares_within_0.3_eV_of_the_valence_band_top_percent": {"Ag 4d": 52, "Cl 3p": 47, "the rest": 1}, "shares_within_0.3_eV_of_the_conduction_band_bottom_percent": {"Cl 3p": 4, "the rest": 96}, "shares_of_the_highest_filled_state_percent": {"Ag 4d": 51, "Cl 3p": 49}, "shares_of_the_lowest_empty_state_percent": {"the rest": 100}}, "ground_state": {"method": "r²SCAN", "program": "our DFT code", "energy_above_hull_meV_per_atom": 0, "magnetic_order": "none"}, "notes_on_the_results": {"notes": ["The rest of the states lies in shells that aren't named, such as most elements' outer s, or in no orbital, as between the atoms. At the conduction-band bottom it is so large that the named shells are a poor description. Most metals' empty p shells aren't projected on, so their neighbours' counts and shares take in part of that weight.", "The remaining notes are on the crystal's structure and ground state.", "Only estimates put some other structures of this formula higher, so one may still be lower. They rest partly on a stored DFT result in VASP's r²SCAN+rVV10, shifted by a fit to the scale of our DFT code's r²SCAN, and partly on structures that a learned potential relaxed, and DFT didn't."]}, "run_times": {"this_property": ["Our DFT code, r²SCAN single point with density of states (2 atoms, 8×8×8 k-mesh, 17×17×17 k-mesh for the density of states): 2 s on 4 vCPUs (AMD EPYC)."]}}